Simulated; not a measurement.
{"material": "amorphous SiO₂/largely crystalline HfO₂ with an oxide layer of 75% Sc and 25% Sm", "family": "dipole layers between amorphous silica and largely crystalline hafnia", "design": {"dopant": "Sm", "codopant": "Sc", "share": 75}, "added_cations_1e14_per_cm2": {"Sc": 5.44, "Sm": 1.81}, "method": "Learned potentials made this structure. NEP89 quenched the two films, and PET-MAD relaxed them, and then, with every mass set to 25 u, melted the middle of the stack at 5000 K, held it at 3200 K for 4.5 ps, cooled it to 1400 K in 9 ps and then to 100 K, and relaxed it. r²SCAN in our DFT code at 500 eV (PAW, Γ point, dipole correction) then relaxed it for up to 12 steps, towards 0.12 eV/Å. Atoms tagged 0 stayed where the potentials put them, and those tagged 2 moved as one body. The undoped stacks' and crystalline oxides' values were calculated beforehand in our DFT code, with the same PAW files. A threshold shift is the vacuum step of a blank, which is the same stack with a layer of HfO₂, less this stack's. The learned potential is poor for open 4f shells, so it melted Y in place of Sm, and only the DFT relaxation tells the two apart. There Sm is trivalent, with its 4f electrons held in the core, so their levels are left out of the gap.", "check_against_measurements": "This method missed its check: for six elements, differences between mean shifts were 0.32 V off, where 0.25 was allowed and predicting no change gives 0.44. That supports a large change's direction, and not its size. The other quantities are unchecked. Measured with Sc alone, in other stacks: −0.05 V for a whole film of its oxide, with fixed charge taken out (Adachi et al., ECS Transactions 11(4), 157, 2007). No measured shift was compared for Sm.", "limits": "There is no silicon channel, gate metal or fixed charge, and the layer was put at the interface by hand. The potentials have no explicit long-range electrostatics. PET-MAD's energies favour large dipoles more than r²SCAN's do, so it probably exaggerates differences between layers. The slab's free faces can set its gap. The melt's height is fixed by an assumed volume for each oxide, which the added thickness mostly repeats.", "note": "This is one small glass. Its step scatters from glass to glass by 0.6 to 1.2 V, depending on the layer, so only the mean of many is a prediction. A state's shares are as our DFT code divides it among the atoms, and another division would give other shares.", "caution": "Some of these results are doubtful; see the notes after them.", "zero_of_the_shifts": "The blank only adds HfO₂ to HfO₂, which should shift nothing, yet its vacuum step lies 0.26 ± 0.05 V from that of the stack with no layer, for an unknown cause. So the zero of these shifts is unsure by about that much, and those from the blank were mostly more negative than the measured ones. This layer's mean shift is negative from the blank and positive from the stack with no layer, so the calculation doesn't show which way it moves a threshold.", "threshold_shift_of_all_cells_V": {"mean": -0.193, "standard_error": 0.064, "cells": 128, "mean_from_the_stack_with_no_layer": 0.072}, "r2SCAN": {"vacuum_step_hafnia_less_silica_eV": -2.269, "slab_gap_eV": 3.807, "highest_filled_state_shares": {"O": 0.95, "Si": 0.03, "Hf": 0.0, "Sc": 0.01, "Sm": 0.01}, "lowest_empty_state_shares": {"O": 0.36, "Si": 0.0, "Hf": 0.53, "Sc": 0.11, "Sm": 0.0}, "threshold_shift_V": 0.444, "largest_force_left_eV_per_angstrom": 0.096, "dopants": {"Sc": {"effective_coordination_number": 4.71, "oxygen_bond_angstrom": 2.07, "share_of_its_oxygens_on_Si": 0.44, "share_of_its_oxygens_on_Hf": 0.63}, "Sm": {"effective_coordination_number": 4.21, "oxygen_bond_angstrom": 2.261, "share_of_its_oxygens_on_Si": 0.78, "share_of_its_oxygens_on_Hf": 0.22}}, "Si_O_Si_bridges": 38, "oxygens_on_one_Si": 19, "O_O_bonds": 0}, "structure_from_the_learned_potentials": {"cell_angstrom": [10.5, 10.5, 29.0], "elements": "O Si O O O O O O Si Si O O O Si O O O Si O O Si O O O Si Si O Si Si Si Si O O O O O O Si Si O Si O Si O O O O O Si Si O O O Si O O O Si O O Si O Si O O Si Si O O O O O Hf O O O Hf O O O O O O O O O Hf O Hf O O O O O O O Hf O O O O O Hf O Hf O O O Hf O Hf Hf Hf O O O Hf O Hf Hf O O O Hf Hf O Hf O Hf O O Hf O O O Hf O Hf Hf Hf O Hf O O O O O O Sc Sc O O O O O Sc Sc O Sc Sc O Sm Sm O", "tags": "11000011000111110101000110110001100010001001010111000100100101010110100021211122221122221212212211122111121222221212111121122122212211111212211111111111111111111111", "positions_angstrom": [[0.553, 2.631, 15.603], [0.862, 1.087, 9.438], [7.84, 9.416, 5.783], [8.157, 5.403, 7.573], [1.144, 0.239, 6.03], [3.814, 4.537, 5.771], [7.072, 9.125, 10.44], [6.452, 0.975, 9.921], [5.002, 1.686, 6.306], [2.759, 5.348, 6.733], [5.724, 2.92, 5.56], [5.997, 2.349, 12.532], [4.437, 9.691, 10.144], [1.958, 10.102, 13.616], [9.232, 3.442, 12.361], [5.8, 7.216, 12.459], [7.448, 3.324, 9.081], [8.982, 4.888, 11.603], [1.737, 1.59, 8.152], [3.131, 10.039, 12.493], [8.158, 5.497, 5.945], [0.932, 2.723, 5.832], [3.029, 6.828, 6.152], [9.258, 4.885, 9.986], [8.472, 9.368, 11.242], [9.995, 9.21, 8.836], [9.696, 8.712, 10.342], [3.53, 5.18, 13.524], [6.322, 9.556, 6.349], [4.019, 7.942, 6.767], [8.679, 4.283, 8.623], [5.386, 5.848, 10.102], [10.014, 5.984, 12.15], [1.177, 5.092, 6.632], [6.14, 9.698, 7.967], [0.122, 8.522, 5.787], [3.465, 4.067, 14.701], [4.744, 5.787, 8.629], [5.435, 4.437, 6.014], [9.903, 0.354, 8.885], [5.918, 5.886, 11.637], [5.652, 0.36, 5.689], [0.051, 3.935, 6.41], [2.146, 5.297, 12.72], [9.838, 3.474, 7.805], [5.055, 3.145, 10.211], [8.956, 8.503, 7.823], [1.851, 0.017, 10.223], [2.961, 9.527, 10.899], [6.121, 2.394, 9.222], [4.578, 7.365, 8.204], [5.369, 8.294, 5.936], [9.338, 4.465, 5.456], [9.256, 9.088, 16.508], [8.583, 6.984, 5.545], [2.973, 9.179, 6.677], [0.582, 2.281, 10.447], [1.333, 9.26, 6.634], [5.412, 1.902, 7.851], [3.251, 2.663, 12.171], [9.041, 8.372, 6.201], [2.607, 2.806, 17.113], [1.845, 1.586, 6.532], [7.373, 5.207, 11.782], [5.596, 4.886, 7.576], [4.744, 3.024, 11.813], [5.955, 9.958, 9.581], [3.397, 1.702, 6.123], [8.814, 0.339, 11.866], [3.217, 5.222, 8.316], [0.969, 8.95, 8.19], [6.674, 5.241, 5.316], [6.448, 7.726, 23.258], [9.285, 6.138, 20.04], [10.404, 5.987, 23.631], [1.24, 5.995, 15.715], [1.231, 1.02, 16.573], [9.11, 2.553, 20.017], [2.346, 9.484, 23.679], [5.151, 9.475, 23.628], [2.665, 4.228, 21.855], [10.445, 4.239, 21.668], [1.051, 8.707, 13.551], [3.311, 2.265, 20.047], [2.347, 5.978, 23.673], [7.921, 0.729, 21.867], [6.447, 0.726, 23.255], [7.593, 9.48, 23.684], [7.878, 3.746, 16.554], [10.452, 0.73, 21.671], [7.691, 4.417, 18.633], [10.397, 2.491, 23.622], [2.67, 0.728, 21.863], [1.38, 9.168, 19.808], [5.202, 7.72, 21.67], [7.923, 7.733, 21.874], [10.262, 7.895, 19.501], [7.74, 2.527, 14.957], [3.414, 8.202, 17.383], [5.194, 4.225, 21.662], [2.341, 2.482, 23.673], [0.082, 0.997, 18.333], [2.942, 7.836, 19.365], [5.035, 1.619, 15.858], [6.875, 0.721, 15.943], [10.453, 7.744, 21.679], [7.723, 0.121, 14.19], [7.917, 4.234, 21.862], [3.785, 5.977, 22.145], [7.588, 2.48, 23.673], [9.035, 5.983, 22.158], [1.197, 4.232, 23.251], [9.673, 4.358, 19.283], [5.2, 0.722, 21.667], [3.938, 9.593, 20.048], [5.15, 5.971, 23.624], [2.967, 6.71, 16.097], [7.76, 1.986, 17.426], [4.804, 0.824, 19.441], [4.477, 3.436, 16.338], [5.146, 2.478, 23.62], [1.136, 4.046, 18.797], [9.871, 8.109, 17.594], [1.203, 7.733, 23.261], [1.198, 0.732, 23.256], [3.701, 5.953, 19.986], [3.786, 9.479, 22.15], [7.593, 5.976, 23.682], [9.03, 2.484, 22.148], [6.65, 1.63, 19.753], [10.403, 9.491, 23.642], [3.781, 2.479, 22.144], [2.703, 0.417, 17.985], [6.13, 4.539, 16.175], [4.935, 3.442, 18.514], [1.146, 4.212, 16.632], [5.564, 0.089, 17.839], [6.443, 4.227, 23.25], [8.523, 0.813, 18.991], [9.039, 9.483, 22.162], [2.671, 7.731, 21.866], [3.116, 4.175, 19.167], [1.357, 6.794, 18.952], [9.026, 9.58, 19.972], [5.652, 9.5, 15.436], [9.704, 4.483, 17.181], [8.528, 8.482, 12.599], [2.511, 10.403, 15.169], [1.151, 7.056, 12.245], [7.846, 1.943, 12.971], [3.285, 5.19, 17.295], [10.343, 10.151, 15.837], [4.801, 4.761, 12.407], [3.874, 6.57, 14.342], [2.367, 8.027, 11.005], [9.631, 9.817, 13.751], [1.568, 0.603, 19.717], [8.158, 10.063, 17.249], [6.456, 3.608, 19.83], [4.121, 10.105, 16.528], [0.808, 0.738, 13.337], [1.09, 2.787, 12.374], [6.795, 8.385, 13.979], [8.66, 8.351, 15.209]]}, "structure_after_r2SCAN": {"cell_angstrom": [10.5, 10.5, 29.0], "elements": "O Si O O O O O O Si Si O O O Si O O O Si O O Si O O O Si Si O Si Si Si Si O O O O O O Si Si O Si O Si O O O O O Si Si O O O Si O O O Si O O Si O Si O O Si Si O O O O O Hf O O O Hf O O O O O O O O O Hf O Hf O O O O O O O Hf O O O O O Hf O Hf O O O Hf O Hf Hf Hf O O O Hf O Hf Hf O O O Hf Hf O Hf O Hf O O Hf O O O Hf O Hf Hf Hf O Hf O O O O O O Sc Sc O O O O O Sc Sc O Sc Sc O Sm Sm O", "tags": "11000011000111110101000110110001100010001001010111000100100101010110100021211122221122221212212211122111121222221212111121122122212211111212211111111111111111111111", "positions_angstrom": [[0.515, 2.661, 15.346], [0.844, 1.11, 9.432], [7.84, 9.416, 5.783], [8.157, 5.403, 7.573], [1.144, 0.239, 6.03], [3.814, 4.537, 5.771], [7.05, 9.08, 10.391], [6.483, 0.967, 9.914], [5.002, 1.686, 6.306], [2.759, 5.348, 6.733], [5.724, 2.92, 5.56], [5.941, 2.26, 12.492], [4.429, 9.73, 10.11], [1.903, 10.088, 13.505], [9.106, 3.389, 12.283], [5.636, 7.217, 12.304], [7.448, 3.324, 9.081], [8.947, 4.868, 11.592], [1.737, 1.59, 8.152], [3.119, 10.035, 12.438], [8.158, 5.497, 5.945], [0.932, 2.723, 5.832], [3.029, 6.828, 6.152], [9.223, 4.925, 9.982], [8.451, 9.291, 11.178], [9.995, 9.21, 8.836], [9.712, 8.654, 10.322], [3.554, 5.208, 13.421], [6.322, 9.556, 6.349], [4.019, 7.942, 6.767], [8.679, 4.283, 8.623], [5.423, 5.775, 10.062], [10.048, 5.858, 12.199], [1.177, 5.092, 6.632], [6.14, 9.698, 7.967], [0.122, 8.522, 5.787], [3.339, 4.079, 14.569], [4.744, 5.787, 8.629], [5.435, 4.437, 6.014], [9.903, 0.354, 8.885], [5.894, 5.857, 11.59], [5.652, 0.36, 5.689], [0.051, 3.935, 6.41], [2.235, 5.409, 12.548], [9.838, 3.474, 7.805], [5.05, 3.126, 10.18], [8.956, 8.503, 7.823], [1.831, 0.042, 10.21], [2.952, 9.548, 10.84], [6.132, 2.383, 9.209], [4.578, 7.365, 8.204], [5.369, 8.294, 5.936], [9.338, 4.465, 5.456], [9.174, 9.091, 16.367], [8.583, 6.984, 5.545], [2.973, 9.179, 6.677], [0.532, 2.303, 10.429], [1.333, 9.26, 6.634], [5.412, 1.902, 7.851], [3.233, 2.64, 12.12], [9.041, 8.372, 6.201], [2.476, 2.799, 16.959], [1.845, 1.586, 6.532], [7.37, 5.272, 11.822], [5.596, 4.886, 7.576], [4.723, 2.978, 11.768], [5.951, 9.963, 9.562], [3.397, 1.702, 6.123], [8.793, 0.259, 11.79], [3.217, 5.222, 8.316], [0.969, 8.95, 8.19], [6.674, 5.241, 5.316], [6.28, 7.713, 23.07], [9.153, 6.12, 19.861], [10.236, 5.974, 23.444], [1.164, 5.995, 15.495], [1.15, 1.049, 16.394], [8.976, 2.554, 19.836], [2.178, 9.471, 23.491], [4.983, 9.462, 23.44], [2.497, 4.215, 21.667], [10.278, 4.226, 21.48], [1.038, 8.672, 13.449], [3.159, 2.254, 19.868], [2.179, 5.965, 23.485], [7.753, 0.716, 21.68], [6.279, 0.714, 23.067], [7.425, 9.467, 23.497], [7.76, 3.757, 16.372], [10.284, 0.717, 21.484], [7.574, 4.432, 18.439], [10.229, 2.478, 23.434], [2.503, 0.716, 21.676], [1.242, 9.158, 19.651], [5.034, 7.707, 21.482], [7.756, 7.72, 21.686], [10.134, 7.881, 19.336], [7.639, 2.51, 14.813], [3.315, 8.194, 17.239], [5.026, 4.212, 21.474], [2.173, 2.47, 23.486], [-0.029, 1.026, 18.154], [2.808, 7.835, 19.196], [4.917, 1.619, 15.72], [6.772, 0.739, 15.792], [10.286, 7.732, 21.491], [7.683, 0.086, 14.098], [7.75, 4.222, 21.674], [3.617, 5.964, 21.957], [7.42, 2.467, 23.486], [8.868, 5.97, 21.97], [1.029, 4.219, 23.064], [9.549, 4.349, 19.088], [5.032, 0.709, 21.479], [3.781, 9.608, 19.865], [4.982, 5.958, 23.436], [2.869, 6.713, 15.951], [7.628, 2.006, 17.276], [4.686, 0.845, 19.272], [4.366, 3.422, 16.192], [4.978, 2.465, 23.433], [1.011, 4.051, 18.622], [9.765, 8.1, 17.444], [1.035, 7.72, 23.074], [1.03, 0.719, 23.068], [3.551, 5.948, 19.814], [3.619, 9.466, 21.962], [7.425, 5.963, 23.495], [8.863, 2.471, 21.96], [6.52, 1.658, 19.606], [10.235, 9.478, 23.455], [3.613, 2.466, 21.956], [2.589, 0.416, 17.812], [6.005, 4.533, 16.003], [4.798, 3.423, 18.342], [1.041, 4.231, 16.435], [5.479, 0.099, 17.703], [6.275, 4.214, 23.062], [8.409, 0.816, 18.809], [8.872, 9.47, 21.974], [2.504, 7.718, 21.679], [2.97, 4.169, 18.992], [1.232, 6.791, 18.759], [8.884, 9.571, 19.796], [5.554, 9.537, 15.322], [9.603, 4.46, 16.986], [8.5, 8.392, 12.52], [2.432, 10.414, 15.054], [1.133, 7.063, 12.103], [7.802, 1.86, 12.845], [3.147, 5.181, 17.136], [10.269, 10.143, 15.711], [4.831, 4.707, 12.375], [3.942, 6.553, 14.3], [2.366, 8.047, 10.908], [9.585, 9.753, 13.649], [1.46, 0.589, 19.524], [8.068, 10.07, 17.085], [6.336, 3.629, 19.642], [4.027, 10.091, 16.398], [0.736, 0.694, 13.239], [1.041, 2.884, 12.412], [6.679, 8.309, 13.898], [8.628, 8.302, 15.087]]}, "notes_on_the_results": {"known_limit": "Where our DFT code holds a lanthanide's 4f shell in the core, it uses pslibrary's PAW files with an added f projector. That projector was set by agreement with VASP, so a repeat in VASP isn't wholly independent. "}, "run_times": ["melt and quench of 2 cells with the learned potential PET-MAD, 64 runs (164 atoms): 2,531 to 5,647 s each on 4 vCPUs (AMD EPYC, Intel Xeon).", "r²SCAN relaxation in our DFT code, 128 runs (164 atoms): 131 to 772 s each on 16 vCPUs (AMD EPYC, Intel Xeon).", "HSE06 single point in our DFT code, 4 runs (164 atoms): 539 to 1,003 s each on 16 vCPUs (AMD EPYC, Intel Xeon)."]}